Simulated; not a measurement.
{"formula": "TiTaNb4", "space_group": "C2/m", "property": "Bader charges", "method": {"name": "r²SCAN, with Bader's analysis of the density", "program": "our DFT code", "known_error": "In our tests on over 100 crystals, our DFT code's and VASP's mean charges of an element differed by 0.01 e in the median, and by about 0.3 e at most, in perchlorates, where our DFT code's match a calculation with all the electrons."}, "notes": ["Sites are numbered by element in the order of the structure's list, and are given only where an element's atoms differ by 0.05 e or more.", "A Bader charge is not an oxidation state: in a salt it's usually smaller, and in an alloy it also counts how the atoms share the space.", "Our own script averages the atoms' charges, and gives any maximum of the density on a bond between two like atoms of a non-metal or metalloid to those atoms.", "Electrons between the atoms, as in an electride, count as an atom's unless the density has a maximum there.", "The values leave out spin–orbit coupling."], "values": {"mean_charges_e": {"Ti": 0.88, "Ta": -0.26, "Nb": -0.15}, "charges_of_unlike_sites_e": {"Nb1": -0.2, "Nb2": -0.11}, "mean_basin_volumes_Å3": {"Ti": 12.4, "Ta": 19.7, "Nb": 18.7}}, "structure": {"cell": {"a": 10.337, "b": 3.299, "c": 6.597, "beta": 107.86}, "sites": [["Ti", "2a", 0, 0, 0], ["Ta", "2c", 0, 0, 0.5], ["Nb", "4i", 0.3294, 0, 0.166], ["Nb", "4i", 0.3311, 0, 0.6655]], "relaxed_in": "r²SCAN", "starting_structure": "a calculated one from the Alexandria database"}, "ground_state": {"method": "r²SCAN", "program": "our DFT code", "energy_above_hull_meV_per_atom": 30, "magnetic_order": "none"}, "notes_on_the_results": {"notes": ["The remaining notes are on the crystal's structure and ground state.", "The crystal's relaxation began in space group P-1 with 6 atoms in the primitive cell, and ended within 0.03 Å of the higher symmetry of space group C2/m."]}, "run_times": {"this_property": ["Our DFT code, r²SCAN single point with Bader charges (6 atoms, 936 k-points): 18 s on 16 vCPUs (AMD EPYC)."]}}